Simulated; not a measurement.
{"formula": "TaAuAl2", "space_group": "P4/mmm", "property": "Mössbauer parameters", "of": {"nucleus": "197Au"}, "method": {"name": "r²SCAN", "program": "dft", "known_error": "Those of linear gold(I) were 11 to 38% too small, and those of square-planar gold(III) up to 1.9 mm/s off, most of all where the measured one is near zero."}, "notes": ["Spin–orbit coupling is left out, which can move the gradients at and beside Ta and Au. In our tests it moved some heavy elements' by next to nothing, and Bi's in Bi₂Se₃ by over half.", "The line was fitted to shifts from −1.47 to +2.45 mm/s, so one outside that range may be further off."], "values": {"sites": {"Au": {"isomer_shift_mm_per_s": null, "quadrupole_splitting_mm_per_s": 3.09, "Vzz_1e21_V_per_m2": 29.2, "asymmetry": 0, "Vzz_axis": "along c"}}}, "structure": {"cell": {"a": 4.122, "c": 3.77}, "sites": [["Ta", "1a", 0, 0, 0], ["Au", "1c", 0.5, 0.5, 0], ["Al", "2e", 0, 0.5, 0.5]], "relaxed_in": "r²SCAN", "starting_structure": "a calculated one from the Alexandria database"}, "ground_state": {"method": "r²SCAN", "program": "dft", "energy_above_hull_meV_per_atom": 99, "magnetic_order": "none"}, "notes_on_the_results": {"notes": ["The parameters are for atoms at rest. Velocities are for the γ ray of 77.3 keV. The splitting has the sign of eQVzz, for the ground level's tabulated quadrupole moment Q of +547 mb (Stone, IAEA, INDC(NDS)-0833, 2021).", "At Au the isomer shift comes out as +3.71 mm/s.", "By Löwdin's projections in the DFT code, Au's d orbitals hold 9.52 electrons, and dxy + dx²−y² − (dxz + dyz)/2 − dz² is −0.05, with z along the axis of Vzz. These counts move charge from anions to cations, so they compare only between sites with like neighbours, and to about 0.03 electron. A positive imbalance makes Vzz more positive, but uneven p orbitals, which aren't counted, often outweigh it.", "The isomer shift is against a source in Pt, from the density at the nucleus by a straight line that is fitted to the measured shifts of 12 sites. It misses those by nearly a fifth of their range, so the shift isn't given as a value."]}, "run_times": {"this_property": ["r²SCAN single point with electric field gradients (4 atoms, 15,162 k-points): 2.5 min on 4 vCPUs (Intel Xeon).", "r²SCAN single point with electric field gradients on a coarser k-mesh as a check (4 atoms, 5,880 k-points): 35 s on 4 vCPUs (Intel Xeon).", "r²SCAN single point (4 atoms, 3,072 k-points): 25 s on 4 vCPUs (Intel Xeon).", "Together these used 14 vCPU-minutes."]}}